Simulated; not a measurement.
{"formula": "Gd2W2O9", "space_group": "Cmcm", "property": "relaxed structure and formation energy", "method": {"name": "r²SCAN", "program": "dft", "known_error": "On oxides and halides in our tests, it missed measured formation enthalpies by 0.07 eV per atom and volumes by 1% on average. Its competing phases and elements may have used any of our builds. Put on one zero, their energies agreed within 0.13 meV per atom in nine of ten, but about one magnetic run in fifty ended in another state."}, "notes": ["A learned potential took the relaxation's first steps, and DFT finished it. No distortion of lower symmetry was looked for, except any that an order of spins or orbitals brings, so the crystal may be unstable against one.", "The values with spin–orbit coupling rest on a further run, with no atom moved and the spins started along c. All the others leave it out.", "The hull is built from a list of measured and predicted phases of these elements, in the same method. Most of those were relaxed by a learned potential and then loosely by DFT, which in a few left the potential's cell as it was.", "In our tests the cohesive energies of 22 transition metals missed by 0.4 eV per atom on average, and a compound carries its elements' errors in proportion.", "A label such as Gd1 counts that element's sites, in the structure's order.", "The formation energy is relative to ferromagnetic hcp Gd, bcc W and O₂ molecules.", "The gap in r²SCAN is typically 20 to 30% too narrow, by our tests.", "With spin–orbit coupling a gap in r²SCAN is usually too narrow, so it needn't be nearer the real one than the gap without.", "r²SCAN can choose the wrong magnetic order, or give one to a crystal that really has none."], "caution": "Some of these results are doubtful; see the notes after them.", "values": {"formation_energy_eV_per_atom": -2.921, "energy_above_hull_meV_per_atom": 58, "cohesive_energy_eV_per_atom": 6.73, "band_gap_eV": 2.6, "gap_is_direct": false, "least_direct_gap_eV": 2.61, "density_g_per_cm3": 8.4, "volume_Å3_per_atom": 12.56, "magnetic_order": "antiferromagnetic", "kind_of_order_is_decided_in_this_method": false, "net_moment_μB_per_formula_unit": 0.0, "formation_energy_with_spin_orbit_eV_per_atom": -2.912, "band_gap_with_spin_orbit_eV": 2.47, "dimensions_of_bonding": 3, "is_polar": false, "nearest_neighbours_Å": {"W–O": 1.78, "Gd–O": 2.09}, "neighbours": {"Gd1": "8 O at 2.23 to 2.65 Å [2 more O at 3.20 Å]", "Gd2": "8 O (1 at 2.09, 4 at 2.36 to 2.37 and 3 at 2.79 to 2.84 Å) [1 more O at 3.01 Å]", "W1 and W3": "6 O at 1.82 to 2.04 Å [WO₆ octahedron, uneven bonds, angles 83 to 104°]", "W2": "5 O (1 at 1.78, 2 at 1.86 and 2 at 1.87 Å) [WO₅ square pyramid]", "O1": "2 W at 1.87 Å (180° apart)", "O2 and O4": "2 W at 1.91 to 1.96 Å (138 to 152° apart)", "O3 and O9": "1 W at 1.78 to 1.82 Å and 2 Gd at 2.36 to 2.50 Å", "O5": "1 W at 1.86 Å and 3 Gd (2 at 2.46 and 1 at 2.84 Å)", "O6": "3 Gd (1 at 2.09 and 2 at 2.23 Å)", "O7": "1 W at 1.89 Å and 3 Gd (1 at 2.36 and 2 at 2.65 Å)", "O8": "2 W at 1.90 and 2.04 Å (144° apart) and 1 Gd at 2.79 Å"}, "shortest_distances_of_other_pairs_Å": {"Gd–W": 3.43, "Gd–Gd": 3.57, "W–W": 3.57}, "lowest_mixture_of_other_formulas": [{"formula": "Gd2W3O12", "space_group": "C2/c", "share_of_atoms": 0.654, "formation_energy_eV_per_atom": -2.836, "structure_is_from": "the Materials Project"}, {"formula": "Gd2WO6", "space_group": "P2/c", "share_of_atoms": 0.346, "formation_energy_eV_per_atom": -3.247, "structure_is_by_analogy": true}], "energy_above_that_mixture_meV_per_atom": 58}, "measured": ["Measured on Gd2W2O9 (P21/c): formation enthalpy -3795 kJ/mol (298 K)."], "structure": {"cell": {"a": 15.49, "b": 11.803, "c": 7.144}, "sites": [["Gd", "8e", 0.2738, 0, 0], ["Gd", "8g", 0.1426, 0.2308, 0.25], ["W", "4a", 0, 0, 0], ["W", "4c", 0, 0.4529, 0.25], ["W", "8g", 0.1227, 0.7718, 0.25], ["O", "4b", 0, 0.5, 0], ["O", "4c", 0, 0.0581, 0.25], ["O", "4c", 0, 0.302, 0.25], ["O", "4c", 0, 0.7316, 0.25], ["O", "8g", 0.1192, 0.4692, 0.25], ["O", "8g", 0.2124, 0.0795, 0.25], ["O", "8g", 0.2317, 0.8439, 0.25], ["O", "16h", 0.0861, 0.1084, 0.5604], ["O", "16h", 0.1476, 0.3173, 0.5496]], "relaxed_in": "r²SCAN", "before_relaxation": {"source": "a calculated one from the Materials Project", "space_group": "C222_1", "cell": {"a": 11.901, "b": 15.712, "c": 7.251}, "sites": [["Gd", "4b", 0, 0.2254, 0.25], ["Gd", "4b", 0, 0.7705, 0.25], ["Gd", "8c", 0.2353, 0.3553, 0.4965], ["W", "4a", 0.045, 0, 0], ["W", "4b", 0, 0.4997, 0.25], ["W", "8c", 0.2279, 0.3779, 0.9971], ["O", "4a", 0.1985, 0, 0], ["O", "4a", 0.4418, 0, 0], ["O", "4a", 0.7742, 0, 0], ["O", "4b", 0, 0.005, 0.25], ["O", "8c", 0.0308, 0.1201, 0.9913], ["O", "8c", 0.0801, 0.2894, 0.4964], ["O", "8c", 0.1096, 0.4133, 0.808], ["O", "8c", 0.1098, 0.4146, 0.1874], ["O", "8c", 0.1545, 0.2681, 0.9964], ["O", "8c", 0.1812, 0.1486, 0.2958], ["O", "8c", 0.1829, 0.1504, 0.6986]]}}, "notes_on_the_results": {"notes": ["The crystal's relaxation began in space group C222_1 with 52 atoms in the primitive cell, and ended within 0.03 Å of the higher symmetry of space group Cmcm.", "Through its 8 O, Gd1 shares faces with 4 Gd, and corners with 2 Gd and 6 W. Through its 8 O, Gd2 shares faces with 2 Gd, edges with 3 W, and corners with 3 Gd and 3 W. Through its 6 O, W1 shares corners with 4 Gd and 6 W (W–O–W 138 to 144°). Through its 5 O, W2 shares edges with 2 Gd, and corners with 4 Gd and 2 W (W–O–W 180°). Through its 6 O, W3 shares edges with 2 Gd, and corners with 5 Gd and 3 W (W–O–W 144 to 152°).", "Another structure of this formula, one from the Materials Project in space group P2_1/c, lies 58 meV per atom below the crystal. That structure has a formation energy of −2.979 eV per atom and 12.4 Å³ per atom, and is listed with 52 atoms in its primitive cell. On its own mesh of k-points, that structure's gap is 3.6 eV in r²SCAN (a full calculation may find another magnetic order, and a gap that differs by about 1 eV).", "The magnetic order is undecided, since the lowest states are too close to rank with confidence.", "The band gap is indirect, from the zone-boundary point k = (0.5, 0.5, 0.5) to Γ. The least direct gap lies at the zone-boundary point k = (1, 0, 0). Here k is in the reciprocal axes of the conventional cell.", "Its band edges weren't searched for again with spin–orbit coupling, so its gap with that may be too wide."]}, "run_times": {"relaxation_and_ground_state": ["The learned potential PET-OMat, first guess at the structure, which DFT may not use (52 atoms): 18 s on 4 vCPUs (AMD EPYC).", "r²SCAN single point, 45 runs (spin-polarised): from 12 s (52 atoms, 12 k-points, light settings) to 1.7 min (52 atoms, 72 k-points) on 16 vCPUs, summing to 25 min.", "r²SCAN relaxation, 6 runs (52 atoms, spin-polarised): from 60 s to 2.9 min (both of those: 16 k-points, 10 steps) on 16 vCPUs, summing to 12 min.", "r²SCAN single point with band energies, 3 runs (52 atoms, spin-polarised): from 26 s (12 k-points, bands at 12 k-points) to 4.0 min (72 k-points, bands at 60 k-points) on 16 vCPUs, summing to 7.8 min.", "r²SCAN+SOC single point with band energies (52 atoms, 12 k-points, bands at 12 k-points): 3.0 min on 16 vCPUs (Intel Xeon).", "Together these used 13 vCPU-hours."]}}